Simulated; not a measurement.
{"formula": "AcIrSbO", "space_group": "P4/nmm", "property": "electric field gradients and quadrupole couplings", "method": {"name": "r²SCAN", "program": "dft", "known_error": "These runs use's own PAW data, which differ from the ground state's."}, "notes": ["The gradients are for atoms at rest. Vzz is the tensor's principal value of largest size. A coupling is the size of eQVzz/h, for the isotope's tabulated quadrupole moment Q (Stone, IAEA, INDC(NDS)-0833, 2021).", "Spin–orbit coupling is left out, which can move the gradients at and beside Ir and Sb. In our tests it moved some heavy elements' by next to nothing, and Bi's in Bi₂Se₃ by over half.", "We haven't compared a gradient at Ac with measurement, so the known error doesn't cover it."], "caution": "Some of these results are doubtful; see the notes after them.", "structure": {"origin_choice": 2, "cell": {"a": 4.281, "c": 9.353}, "sites": [["Ac", "2c", 0.25, 0.25, 0.366], ["Ir", "2a", 0.75, 0.25, 0], ["Sb", "2c", 0.25, 0.25, 0.8397], ["O", "2b", 0.75, 0.25, 0.5]], "relaxed_in": "r²SCAN", "starting_structure": "a calculated one from the Alexandria database"}, "values": {"sites": {"Ac": {"Vzz_1e21_V_per_m2": 13.0, "asymmetry": 0.0}, "Ir": {"Vzz_1e21_V_per_m2": 0.81, "asymmetry": 0.0, "Vzz_axis": "along c", "isotope": "191Ir", "quadrupole_coupling_size_MHz": 15.9, "highest_NQR_line_MHz": 7.96}, "Sb": {"Vzz_1e21_V_per_m2": -10.2, "asymmetry": 0.0, "isotope": "121Sb", "quadrupole_coupling_size_MHz": 134, "highest_NQR_line_MHz": 40.1}, "O": {"Vzz_1e21_V_per_m2": 0.95, "asymmetry": 0.0, "isotope": "17O", "quadrupole_coupling_size_MHz": 0.591, "highest_NQR_line_MHz": 0.177}}}, "ground_state": {"method": "r²SCAN", "program": "dft", "energy_above_hull_meV_per_atom": 12, "magnetic_order": "none"}, "notes_on_the_results": {"notes": ["By Löwdin's projections in the DFT code, Ir's d orbitals hold 8.17 electrons, and dxy + dx²−y² − (dxz + dyz)/2 − dz² is −0.14, with z along the axis of Vzz. These counts move charge from anions to cations, so they compare only between sites with like neighbours, and to about 0.03 electron. A positive imbalance makes Vzz more positive, but uneven p orbitals, which aren't counted, often outweigh it.", "The gradient at Ir is less sure than the known error says.", "At Ac, Sb and O, a coarser mesh of k-points may change the gradient by up to a quarter, or by 0.04 × 10²¹ V/m² where it is small."]}, "run_times": {"this_property": ["r²SCAN single point with electric field gradients (8 atoms, 2,352 k-points): 31 s on 4 vCPUs (Intel Xeon).", "r²SCAN single point with electric field gradients on a coarser k-mesh as a check (8 atoms, 1,152 k-points): 50 s on 4 vCPUs (Intel Xeon).", "r²SCAN single point (8 atoms, 512 k-points): 33 s on 4 vCPUs (Intel Xeon).", "Together these used 7.6 vCPU-minutes."]}}